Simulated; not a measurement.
{"formula": "Ba2Ag6InAl", "space_group": "C2/m", "property": "optical response and colour of a metal", "method": {"name": "r²SCAN", "program": "dft", "known_error": "In our tests on 21 metals, its reflectance near 633 nm missed the measured one by 4 percentage points in the median, but by 19 to 28 in copper, TiN and AuAl₂, and in an earlier test by 38 in VN."}, "notes": ["The spectrum is that of independent particles, without local fields or spin–orbit coupling. The free electrons' damping isn't calculated, but taken as 0.1 eV. The transitions between bands are smeared by 0.1 eV, and their lifetimes, which would smooth peaks and dips, are left out.", "A reflectance is a flat surface's at normal incidence, and the colour is that of its mirror reflection in daylight. They and ε are means over polarisations. The film is free-standing and has that mean ε, and the sunlight is AM1.5G. The sphere is far smaller than the wavelength, and a value for a range is a mean over photon energy.", "r²SCAN puts the filled d bands of Ag too high, so any transitions from them begin too low, in a true metal by some tenths of an eV.", "The lowest plasmon is taken as the first energy at which ε₁ rises through zero with an ε₂ under 2, or under 5 if that zero is sharp. The strongest peak of energy loss can lie far higher."], "structure": {"cell": {"a": 12.873, "b": 6.111, "c": 8.697, "beta": 129.54}, "sites": [["Ba", "4i", 0.2535, 0, 0.8151], ["Ag", "4i", 0.2529, 0, 0.3823], ["Ag", "8j", 0.036, 0.2506, 0.2962], ["In", "2a", 0, 0, 0], ["Al", "2d", 0, 0.5, 0.5]], "relaxed_in": "r²SCAN", "starting_structure": "a calculated one from the Alexandria database"}, "values": {"unscreened_plasma_energy_of_free_electrons_eV": 3.2, "least_unscreened_plasma_energy_over_polarisations_eV": 3.14, "polarisation_of_plasmon_and_onset": "none, as they are those of the mean ε", "lowest_plasmon_eV": 7.89, "interband_onset_eV": null, "reflectance_percent": {"450 nm": 54, "550 nm": 66, "633 nm": 65, "650 nm": 66}, "permittivity_at_633_nm": {"ε1": -9.5, "ε2": 13}, "interband_ε2": {"0.5 eV": 86, "0.75 eV": 58, "1 eV": 31, "1.25 eV": 24, "1.5 eV": 19, "2 eV": 12, "3 eV": 5.3, "5 eV": 4.1}, "plasmonic_quality_−ε1/ε2_at_633_nm": 0.73, "colour_CIELAB": {"L*": 84, "a*": -4, "b*": 9, "C*": 10}, "sunlight_absorbed_by_an_opaque_piece_percent": 35, "daylight_through_a_10_nm_film_percent": 37, "width_of_hyperbolic_range_eV": 0.0, "absorption_of_a_small_sphere_in_water_um2_per_um3": {"400 to 700 nm": 33, "700 to 1350 nm": 5.6}, "mean_interband_ε2_from_800_to_2500_nm": 40}, "ground_state": {"method": "r²SCAN", "program": "dft", "energy_above_hull_meV_per_atom": 71, "magnetic_order": "none"}, "notes_on_the_results": {"notes": ["The free electrons' plasma energy is 3.20 eV (3.2 perpendicular to the ab plane, 3.2 along a and 3.1 along b). With the transitions between bands, the lowest plasmon lies at 7.89 eV, where the mean ε₁ rises through zero and ε₂, with the free electrons' part, is 1.5.", "The mean ε₂ of the transitions between bands is already over 1 at 0.3 eV, the lowest energy that is looked at, so no onset is given. A clear window, in which it stays under 1 just above the plasmon, is looked for only where the plasmon lies under 5 eV.", "At 633 nm, depending on the polarisation, the reflectance runs from 62 to 69%, a contrast of 7 points.", "The absorption of a small sphere of it in water has no strong, clear peak between 0.5 and 5 eV, but rises to 90 μm² per μm³ by 5 eV. The sphere's plasmon needs ε₁ near −3.5 and a small ε₂.", "From 4.50 eV to 4.83 eV, ε₁ is negative for one polarisation and positive for another, and that is the widest of several such stretches. But to count as hyperbolic it has to be larger in size than ε₂ in both, and no such range is 0.05 eV wide. Within that stretch it comes nearest at 4.64 eV, where ε is −0.98 + 5.5i along b and 0.17 + 3.7i at 6° from a."]}, "run_times": {"this_property": ["r²SCAN single point with independent-particle optics (10 atoms, 245 k-points, 160 bands, k·p interpolation between the k-points): 46 s on 16 vCPUs (AMD EPYC)."]}}